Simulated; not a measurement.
{"formula": "YMnSi", "space_group": "Pnma", "property": "magnetic moments under pressure", "method": {"name": "r²SCAN, from cells of slightly less and more volume with the shape and atoms relaxed, at 0 K", "program": "dft", "known_error": "In our tests of r²SCAN on three strongly magnetic metals, the net moment's fall with pressure was within 12% of the measured one in two of them, but three times too small in YFe₂, and in 29 crystals whose d ln m/d ln V was 1 or more, another meta-GGA found no magnetic order in half, and typically differed by a factor of two in the rest."}, "notes": ["r²SCAN can give V, Cr or Mn moments that are too large, or that the real metal lacks, and may then make it far too soft. In one test, on ten metals in which a third or more of the atoms were of those elements and had at least 1 μB, three bulk moduli were 24 to 43% below the measured ones, and the rest within 18%.", "The remaining notes are on the crystal's structure and ground state.", "A non-collinear magnetic order, of which none was calculated, may be lower.", "r²SCAN can give a metal moments that are too large, or that the real one lacks, and can choose the wrong order.", "r²SCAN's large moments on Mn made several metals' volumes over 5% too large in our tests."], "caution": "The crystal's structure or ground state is in some doubt; see the notes after the results.", "values": {"log_moment_slope_with_log_volume": 0.66, "hydrostatic_bulk_modulus_GPa": 82.7}, "structure": {"cell": {"a": 6.983, "b": 4.123, "c": 7.997}, "sites": [["Y", "4c", 0.018, 0.25, 0.1836], ["Mn", "4c", 0.1445, 0.25, 0.5619], ["Si", "4c", 0.2795, 0.25, 0.8864]], "relaxed_in": "r²SCAN", "starting_structure": "a calculated one from the Materials Cloud three-dimensional crystals database, as copied in the data set Massive Atomic Diversity"}, "ground_state": {"method": "r²SCAN", "program": "dft", "energy_above_hull_meV_per_atom": 16, "magnetic_order": "antiferromagnetic"}, "notes_on_the_results": {"notes": ["With 2% less and more volume (steps of 0.02 in ln V), and the shape and atoms relaxed, in the same magnetic order, the pressure changes by +1.72 and −1.59 GPa, which is a bulk modulus of 82.7 GPa. Each 1% of volume changes a by 0.29%, b by 0.24% and c by 0.47%.", "The integral of the spin density's size, which is 1.45 μB per atom, changes by −1.35% when squeezed and by +1.29% when stretched, so d ln m/d ln V is 0.66.", "The remaining notes are on the crystal's structure and ground state.", "The crystal lies 16 meV per atom above another structure of this formula, one from the Materials Project in space group P4/nmm."]}, "run_times": {"this_property": ["r²SCAN relaxation in a fixed cell, 6 runs (12 atoms, 400 k-points, spin-polarised): from 36 s (1 step) to 94 s (4 steps) on 16 vCPUs (AMD EPYC), summing to 6.5 min."]}}